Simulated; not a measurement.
{"formula": "Ag7InF12", "space_group": "R-3", "property": "plasma frequency and Fermi velocity", "method": {"name": "r²SCAN", "program": "The DFT code and BoltzTraP2 26.3.1", "known_error": "In our tests on 28 metals, its plasma frequencies missed the measured ones by 13% in the median and were mostly too high, most of all in the magnets Fe and FeSn, at 1.7 and 2.6 times the measured."}, "notes": ["BoltzTraP2 interpolated the bands from 354 irreducible k-points. The sums over the Fermi surface are at 300 K, without spin–orbit coupling. The plasma frequency is Drude's, unscreened. All electrons are taken to have one mean free path λ, which isn't calculated. Correlations that make electrons heavier are left out.", "These are the figures of the magnetic order that is given, and can change much with that order.", "The remaining notes are on the crystal's structure and ground state.", "Without a U, r²SCAN can turn an insulating oxide or halide with moments into a metal.", "r²SCAN can give a metal moments that are too large, or that the real one lacks, and can choose the wrong order."], "caution": "The crystal's structure or ground state is in some doubt; see the notes after the results.", "structure": {"cell": {"a": 12.635, "c": 6.552}, "sites": [["Ag", "3a", 0, 0, 0], ["Ag", "18f", 0.0066, 0.4355, 0.8151], ["In", "3b", 0, 0, 0.5], ["F", "18f", 0.0151, 0.8779, 0.6956], ["F", "18f", 0.0444, 0.6203, 0.791]], "relaxed_in": "r²SCAN", "starting_structure": "a calculated one from the Alexandria database"}, "values": {"plasma_frequency_eV": 0.88, "rms_fermi_velocity_1e5_m_per_s": 1.0, "resistivity_times_mean_free_path_1e-16_ohm_m2": 68.3, "lowest_plasma_frequency_eV": 0.65, "highest_plasma_frequency_eV": 0.97, "resistivity_times_mean_free_path_along_best_axis_1e-16_ohm_m2": 57.4, "resistivity_times_mean_free_path_along_worst_axis_1e-16_ohm_m2": 111, "spin_polarisation_of_current_percent": -100}, "ground_state": {"method": "r²SCAN", "program": "dft", "energy_above_hull_meV_per_atom": 79, "magnetic_order": "ferromagnetic", "kind_of_order_is_decided_in_this_method": false}, "notes_on_the_results": {"notes": ["The plasma frequency is 0.97 eV in the ab plane and 0.65 along c, with a root mean square of 0.88.", "The resistivity times λ is 57.4 × 10⁻¹⁶ Ω m² in the ab plane and 111 along c, with a harmonic mean of 68.3.", "The mean plasma frequency is 0.01 eV for the majority spin and 0.88 eV for the minority spin, which add in squares. In these sums the two spins have 0.00 and 0.44 states per eV and atom. With one relaxation time, the current's spin polarisation is 100%, in favour of the minority spin.", "The remaining notes are on the crystal's structure and ground state.", "The magnetic order is undecided, since the lowest states are too close to rank with confidence.", "The ground state's Fermi level lies about 0.4 eV below a gap of about 1.0 eV, with 2 holes between them for every 20 atoms."]}, "run_times": {"this_property": ["r²SCAN single point with band energies, 6 runs (20 atoms, 320 k-points, spin-polarised): from 26 s (bands at 146 k-points) to 73 s (bands at 320 k-points) on 16 vCPUs (AMD EPYC), summing to 4.7 min.", "BoltzTraP2, band interpolation and Boltzmann transport, 3 runs (20 atoms, 8 bands): from 3 s (50 irreducible k-points) to 4 s (354 irreducible k-points) on 4 vCPUs (AMD EPYC), summing to 11 s.", "Together these used 76 vCPU-minutes."]}}